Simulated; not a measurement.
{"film": "amorphous In–Ga–Zn oxide (In:Ga:Zn = 3:2:1)", "defect": "a doubly ionised oxygen vacancy", "series": "Oxygen vacancies in whole cells of amorphous In–Ga–Zn oxides, from film to film", "method": "Plane-wave PAW DFT in our DFT code, at the one k-point (¼, ¼, ¼) and at the film's own fixed lattice. r²SCAN found the structures, with the middle of a smooth cutoff at 330 eV in the searches and then at 540 eV. HSE06, DD-PBE0 and HISS are single points at those structures, at 510 eV. DD-PBE0 has 1/ε∞ = 0.267 of exact exchange, by the film's calculated ε∞, and HISS is a double range-separated hybrid. An even number of electrons was relaxed without spin, and then tested for a lower magnetic state in r²SCAN, but not in the hybrids. \"HSE06, relaxed\" has each structure converged again in HSE06. The search alone was at the k-point (½, ½, ½). A site is named by the metals about its O in the perfect film. A vacancy's site is the O's place that is left over when all O are matched to those by the least movement. The vacancy was relaxed at every O, and again with each near O halfway into it. Further starts came from a learned potential, which relaxed nine hard shakes at every O, and annealed the 16 lowest sites for 16 ps at up to 900 K. The neutral vacancy was relaxed at every O and about the lowest ionised forms, with metals drawn together, but had no anneal of its own, which may raise the level. A neutral form counts only if it keeps its electrons, though one that gives them to the conduction band may lie lower. A minimum or a hop wasn't kept if its atoms that move over 0.5 Å (16 or more, for a neutral form) form a chain across the cell, and so join their own images. A glass can relax for good when it's disturbed. So at low or limiting minima the defect was undone and the film relaxed, and any gain of over 0.05 eV was added back there, and at each minimum that is nearer to that film than to the first. That test can miss a gain, so a low site may still owe some of its depth to one. It can also find a gain that a form hadn't taken, which puts that form too high. A vacancy's O was put back in its own place and in other holes, 24 of them for the lowest sites. A minimum's chain across the cell was counted from the first film. But once the search had ended, up to two refused minima of charge +2 were tested further, if they lay over 0.05 eV under the lowest and had no chain as counted from a film that had relaxed for good. Each was kept if it stayed that low after more tests for a gain, and also after allowing for its change against plain vacancies in a cell four times as large. A gain that those tests found was also added back at any kept minimum that is nearer to its film than to every earlier one. The table's energies are r²SCAN single points at 540 eV on the search's structures. An O's lowest minimum may also be one that the search for hops came upon, and the low sites were searched hardest. The cell's lowest were relaxed again at 540 eV. A linear fit of ours, of the hybrids' energies to interatomic distances, then picked any further minima of charge +2 that a hybrid might put under the lowest, and up to three of those were converged too. One was passed over if it lay in another relaxed film, or if its own or a neighbour's undoing showed a gain in r²SCAN, or by that fit one of over half its depth in a hybrid. No value is the fit's. A formation energy has the Fermi level at the same method's conduction edge, with the atoms at rest, counts O from ½O₂ and H from ½H₂, and has Kumagai and Oba's correction for a charge's images, as the mean over the cell's converged structures at that charge. The level is the Fermi level at which the lowest forms that were found at the two charges tie, wherever they lie in the cell. It's counted from that edge, so one in the gap is negative. Lengths, charges and harmonic wavenumbers are r²SCAN's. In, Ga and Zn count as bonded to O within 2.65, 2.35 and 2.5 Å, and to H within 2.45, 2.2 and 2.25. A bond to O is broken or made if it passes that by 0.15 Å on both sides.", "film's_making": "The film is modelled by 8 cubic, periodic and stoichiometric cells of 174 atoms, with no surface and no hydrogen of their own. A learned potential cooled each from a melt, at 10 K/ps from 1,900 to 700 K, at no pressure. r²SCAN relaxed the cells to zero pressure, though a cube keeps a shear stress of about 1 GPa, and aged them: it put a vacancy (neutral, and +2) or a proton at each O, or a hydride beside each metal atom, relaxed, undid that and relaxed again, and kept any form that was over 0.04 eV lower with no O–O or metal–metal bond. A wider search can still find lower ones. A sputtered or ALD film isn't made so, and its structure may differ.", "known_errors": "In six cells of different compositions, r²SCAN's search for the ionised vacancy went on with more starts at every O, about 65% more hops and a longer anneal at 1,000 K, which lowered the lowest site in two, by 0.05 and 0.15 eV (2 and 10% of the long-range barrier). None of those cells was of lowered density. A minimum that is nearer to several relaxed films than to the first takes the greatest of their gains, which may be too much. At the search's own sites every method takes r²SCAN's gain, which the lowest has in about a third of the cells. Some of a site's depth in a hybrid may be a gain of the film's that r²SCAN lacks. The remaining tests were of defects at single sites in such films. Forms in five compositions were relaxed again in cells eight times as large, in r²SCAN at the lower cutoff and with no new search. Some bare vacancies then gave their electrons to the band, and fell by 0.4 to 1.5 eV (30% of r²SCAN's gap or more), so the small cell can hold forms that a film wouldn't. They were all three neutral ones whose filled level lay within 0.3 eV of the conduction edge, three of 13 from there to 0.7, and seven of nine at +1 within 0.6, but none of 13 deeper forms. With electrons kept at the defect, 39 levels moved by 0.05 eV (root mean square; 4% of that gap), and 81 formation energies by 0.06, but 20 others, in which more than five atoms move over 0.5 Å, by 0.18 (15%). At the same structures, 16 r²SCAN levels differed in VASP by 0.04 eV, and 40 formation energies by 0.07 (root mean squares; 3 and 5% of the gap). From each method's conduction edge, 29 levels lay on average 0.57 eV higher in r²SCAN than in the RPA with G₀W₀'s edge, and 0.40 higher in HSE06 (19 and 14% of G₀W₀'s gap). DD-PBE0's and HISS's differed from the RPA's by 2 and 5% of it (root mean squares), though their gaps are 17% wider.", "lab_check": "We found no measured thermodynamic level or formation energy of this defect in an amorphous film, so those and their trends with composition are unchecked. In crystalline ZnO, each method makes the vacancy deep, with no stable +1 charge, as is observed. Its filled level's depth there was 32% (1.0 eV) less than its absorption peak's energy in HSE06, which misses our bar of 0.8 eV, and 9 to 11% less in DD-PBE0 and HISS. With no bar set, 53 neutral vacancies' filled levels in amorphous InGaZnO₄ were compared with the mean optical depths of states in two sorts of transistor, which were put down to vacancies only by comparison with DFT. On average HSE06's were 17 and 31% too shallow, DD-PBE0's 36 and 13% too deep, and HISS's within 15%. HSE06's gap of amorphous InGaZnO₄ is 21% under measured ones, and DD-PBE0's and HISS's are 8 to 9% over.", "cell": {"name": "cell 3", "atoms": "In36 Ga24 Zn12 O102", "side_Å": 12.99, "film's_density_g/cm³": 6.15, "defects_per_cm³": "5e+20"}, "table_in_r²SCAN": {"columns": "the O that was taken out and its metals; after a plain relaxation, the O whose place is vacant, the furthest move of an atom in Å and the energy; and the energy of the lowest minimum that was found with the first O's place vacant. Energies are in eV, over the table's lowest.", "rows": ["72 In2GaZn 72 0.5 1.16 1.16", "73 In2GaZn 73 0.7 1.14 1.14", "74 InGa2Zn 74 1.1 3.22 3.22", "75 In2Ga 75 1.0 2.10 1.85", "76 In4 76 0.6 0.54 0.27", "77 In3Ga 76 2.4 0.76 1.36", "78 In3 78 0.8 1.15 1.15", "79 In2Ga 79 1.4 0.90 0.90", "80 In2GaZn 114 1.6 0.26 none", "81 In3 81 0.6 2.94 2.48", "82 In3 82 0.5 1.00 0.96", "83 In3Ga 83 0.9 1.29 1.29", "84 InGaZn 85 2.0 0.43 0.11", "85 InGa2 85 0.7 0.43 0.09", "86 InGaZn2 86 0.8 2.41 2.37", "87 In2Zn2 87 0.8 1.58 1.34", "88 In2Ga 83 3.0 1.32 none", "89 In3Ga 76 1.4 0.76 none", "90 InGa2 90 1.5 0.74 0.28", "91 InGaZn2 91 0.5 0.04 0.01", "92 In2GaZn 92 0.6 1.41 1.41", "93 In3Ga 93 0.4 0.44 0.44", "94 In4 94 1.0 1.51 1.51", "95 In3Ga 93 2.8 0.44 none", "96 In2Ga2 96 1.1 2.49 2.05", "97 In2Ga2 97 0.7 2.18 2.18", "98 GaZn2 98 1.2 1.64 1.64", "99 In2Ga 99 1.3 1.33 1.33", "100 In2Ga 100 1.3 1.52 1.31", "101 In2Ga 101 0.4 1.14 0.45", "102 In4 102 0.8 1.63 1.63", "103 In2Ga 103 0.9 0.79 0.30", "104 In2Ga 104 0.5 2.51 2.51", "105 In4 105 1.0 1.77 1.77", "106 In2Ga 106 0.9 1.60 1.60", "107 In2Ga2 107 1.3 1.28 1.16", "108 In2Ga2 108 1.1 0.85 0.85", "109 In2GaZn 83 1.7 1.29 1.52", "110 Ga2Zn 110 1.2 1.67 1.63", "111 In4Zn 111 0.5 1.81 1.81", "112 In2Ga 112 0.5 2.91 2.88", "113 In2Ga 113 0.7 1.54 1.54", "114 InGa2Zn 114 1.1 0.23 0.00", "115 In3Ga 115 0.8 0.54 0.54", "117 In3Zn 91 2.5 0.04 0.89", "118 In2Ga2 118 1.3 2.10 2.10", "119 In2Ga 143 2.8 0.37 none", "120 In2GaZn 120 0.9 0.78 0.03", "121 InGa2 121 0.8 0.83 0.83", "122 Ga2Zn 84 1.5 1.05 0.76", "123 In2GaZn 91 2.3 0.04 0.47", "124 In2Zn 124 0.4 2.44 2.44", "125 InZn2 125 0.8 2.01 2.01", "126 InGaZn 126 1.0 1.71 1.47", "127 InGaZn 148 2.1 2.29 3.34", "128 In3Zn 128 0.7 1.50 1.50", "129 InGaZn2 129 0.6 1.55 1.50", "130 In3Zn 130 0.5 1.33 1.26", "131 In3 131 1.1 1.97 1.88", "132 In2Ga 123 2.2 0.47 0.52", "133 In3Zn 133 0.5 1.55 1.54", "134 In2Ga2 134 1.1 1.00 0.66", "135 InGa2 135 1.2 1.90 1.90", "136 InGaZn 136 0.7 1.76 1.76", "137 In2Ga 137 1.2 2.76 1.63", "138 In2Ga2 85 2.5 0.43 none", "139 InGa2 139 1.2 0.22 0.22", "140 In3Ga 140 0.4 1.72 1.72", "141 In2GaZn 141 0.9 2.06 2.06", "142 InGa2 142 1.0 0.92 0.87", "143 In2Zn 143 0.9 0.42 0.25", "144 InGa2 100 1.5 1.52 2.65", "145 In2Ga2 145 1.0 1.95 1.95", "146 InGa2Zn 146 0.7 1.57 1.57", "147 In2Ga 132 2.4 0.52 1.74", "148 Ga3 148 0.6 2.25 2.25", "149 In2Ga 149 0.6 1.71 1.64", "150 In4 150 0.5 1.67 1.41", "151 In2Zn 151 0.8 2.58 2.48", "152 In2Ga 152 1.6 1.27 1.27", "153 In2Zn2 153 0.6 1.77 1.21", "154 In2GaZn 154 0.5 1.26 1.25", "155 InGa2 155 0.9 1.60 1.44", "156 In2GaZn 156 1.4 0.43 0.36", "157 In3 157 0.9 1.40 1.37", "158 InGa2 158 0.8 2.60 1.71", "159 In3Ga 159 0.7 1.12 1.12", "160 In4 160 0.3 1.96 1.96", "161 In2GaZn 161 0.9 2.33 1.81", "162 InGaZn 143 2.2 0.42 1.38", "163 In2Ga2 139 1.5 0.22 0.12", "164 In3Zn 164 0.9 2.60 2.60", "165 Ga3 123 1.7 1.78 none", "166 In2Ga 166 0.7 2.33 1.78", "167 In2Ga2 167 1.0 2.31 2.31", "168 In2Ga 93 2.6 0.44 1.45", "169 In2Ga 169 1.4 0.80 0.80", "170 InZn3 111 1.8 2.35 2.40", "171 In2GaZn 171 1.1 1.03 0.21", "172 InGaZn2 114 2.4 0.26 1.50", "173 In3Ga 91 2.5 0.04 1.55"], "after_a_plain_relaxation": {"mean_eV": 1.37, "standard_deviation_eV": 0.77, "mean_by_metals_eV": {"In3Ga": "0.79 at 9 sites", "InGaZn2": "1.06 at 4 sites", "In2GaZn": "1.10 at 12 sites", "InGa2": "1.19 at 9 sites", "In3Zn": "1.40 at 5 sites", "In2Ga": "1.42 at 20 sites", "In2Ga2": "1.48 at 10 sites", "InGaZn": "1.49 at 6 sites", "In4": "1.52 at 6 sites", "InGa2Zn": "1.67 at 3 sites", "In3": "1.69 at 5 sites", "In2Zn": "1.81 at 3 sites"}}}, "cell's_gap_eV": {"r²SCAN": 1.45, "HSE06": 2.5, "DD-PBE0": 3.36, "HISS": 3.44, "HSE06, relaxed": 2.59}, "lowest_at_charge_+2": [{"site": "O 114 (InGa2Zn)", "its_metals_in_the_perfect_film_(and_how_many_O_each_has)": "Ga at 1.95 Å (5 O), Ga at 2.04 Å (5 O), Zn at 2.11 Å (4 O), In at 2.18 Å (6 O)", "film's_change": {"furthest_move": "O by 1.18 Å", "move_over_0.5_Å": "7 O, 1 In and 2 Ga", "bonds_broken": "5 In–O, 3 Ga–O and 1 Zn–O", "bonds_made": "3 In–O, 3 Ga–O and 2 Zn–O"}, "atoms_within_3.5_Å_xyz": "O -1.16 0.99 0.22; Ga 0.68 -1.79 -0.43; Zn -0.96 -0.48 1.82; Ga -1.21 0.56 -1.65; O -0.90 -1.27 -1.56; O 1.76 -0.56 -1.37; O -0.77 -2.13 0.87; In 0.25 2.52 0.57; O 0.62 -0.23 2.89; O 2.13 -1.99 0.83; O 1.81 1.79 1.70; Zn -2.38 -2.00 -0.28; O -0.17 1.59 -2.81; In 2.56 -0.25 2.06; O 1.90 2.59 -1.10", "formation_energy_eV": {"r²SCAN": 1.72, "DD-PBE0": 2.71, "HISS": 3.05, "HSE06, relaxed": 1.98}}, {"site": "O 91 (InGaZn2)", "its_metals_in_the_perfect_film_(and_how_many_O_each_has)": "Ga at 1.96 Å (5 O), Zn at 1.97 Å (4 O), Zn at 2.04 Å (5 O), In at 2.32 Å (6 O)", "film's_change": {"furthest_move": "O by 1.86 Å", "move_over_0.5_Å": "15 O, 2 Ga, 3 Zn and 1 In", "bonds_broken": "7 In–O, 5 Ga–O and 3 Zn–O", "bonds_made": "7 In–O, 5 Ga–O and 4 Zn–O"}, "atoms_within_3.5_Å_xyz": "Zn -0.48 -0.33 2.14; O -2.05 -0.18 0.92; Ga -1.83 1.33 -0.07; O 1.29 1.25 -1.62; O 1.39 0.27 1.97; O -0.42 2.46 0.48; In 1.76 1.90 0.63; O -1.46 1.40 -1.92; Zn 0.33 -2.74 -0.79; O 2.35 -1.77 -0.35; Zn 2.72 -0.26 -1.49; O -1.48 -2.87 -0.32; In 0.54 -0.04 -3.21; O 0.76 -1.98 -2.48", "formation_energy_eV": {"r²SCAN": 1.73}, "notes": ["Here or in a minimum beside it the film itself has relaxed for good, for which 0.27 eV, from the search, was added to every method's energy."]}, {"site": "O 91 (InGaZn2)", "its_metals_in_the_perfect_film_(and_how_many_O_each_has)": "Ga at 1.96 Å (5 O), Zn at 1.97 Å (4 O), Zn at 2.04 Å (5 O), In at 2.32 Å (6 O)", "film's_change": {"furthest_move": "Zn by 0.52 Å", "move_over_0.5_Å": "1 Zn and 1 O", "bonds_broken": "1 Zn–O", "bonds_made": "1 In–O and 2 Zn–O"}, "atoms_within_3.5_Å_xyz": "Zn -0.58 -0.27 2.19; Ga -1.92 1.22 -0.17; O -2.13 -0.24 0.91; O 1.28 1.28 -1.62; O -0.50 2.37 0.41; Zn 0.35 -2.33 -0.73; O 1.32 0.40 2.06; In 1.69 1.94 0.63; O 2.21 -1.75 -0.21; O -1.51 1.37 -1.98; Zn 2.68 -0.33 -1.48; O 0.77 -1.79 -2.49; O -1.38 -2.91 -0.36; In 0.58 0.09 -3.32; O -0.21 -2.20 2.60; In 0.00 2.97 -1.76", "formation_energy_eV": {"r²SCAN": 1.76, "HSE06": 1.87, "DD-PBE0": 2.63, "HISS": 2.84, "HSE06, relaxed": 1.95}}, {"site": "O 139 (InGa2)", "its_metals_in_the_perfect_film_(and_how_many_O_each_has)": "Ga at 1.83 Å (4 O), Ga at 1.90 Å (4 O), In at 2.09 Å (6 O)", "film's_change": {"furthest_move": "O by 1.20 Å", "move_over_0.5_Å": "5 O, 1 In and 3 Ga", "bonds_broken": "4 In–O", "bonds_made": "2 In–O and 2 Ga–O"}, "atoms_within_3.5_Å_xyz": "O 1.48 -0.14 -0.18; Ga 0.30 -0.51 -1.65; O -1.31 -0.93 -0.88; In -1.97 0.66 0.33; Ga 1.37 -1.43 1.27; O -1.39 2.22 -0.81; O 1.06 -2.76 0.04; O 0.56 0.89 -2.76; Ga 2.62 1.33 -0.46; O -1.52 1.48 2.17; O 0.42 -1.28 2.85; O 1.68 2.85 -0.66; O 1.17 -1.83 -2.60", "formation_energy_eV": {"r²SCAN": 1.94, "DD-PBE0": 2.67, "HISS": 2.78, "HSE06, relaxed": 2.0}, "notes": ["The fit picked this site."]}], "lowest_at_charge_0,_from_222_starts": [{"site": "O 84 (InGaZn)", "trapped_electrons": {"of_the_highest_filled_level": "In with 3 O has 26% (and gains 0.76 e), Zn with 3 O has 19% (and gains 0.33 e)", "closest_of_those_metals": "In–Zn at 2.56 Å, against 3.09 in the perfect film"}, "film's_change": {"furthest_move": "O by 0.50 Å"}, "atoms_within_3.5_Å_xyz": "In -1.37 0.78 0.34; Zn -0.22 -1.26 1.36; O 1.76 0.12 -1.43; Ga 1.78 1.45 -0.19; O 1.74 -1.65 1.04; O 1.02 1.95 1.44; O -1.25 2.37 -1.18; O -1.30 -2.70 0.20; Ga -0.84 -2.59 -1.59; Ga 0.93 -0.16 -3.07; O 0.75 -1.97 -2.55; In 2.54 -1.80 -1.16; O -3.33 0.31 -0.40; O -1.74 -1.37 -2.62; O -1.76 2.49 1.61", "formation_energy_eV": {"r²SCAN": 2.87, "HSE06": 2.64, "DD-PBE0": 2.67, "HISS": 2.96, "HSE06, relaxed": 2.64}}, {"site": "O 129 (InGaZn2)", "trapped_electrons": {"of_the_highest_filled_level": "Ga with 3 O has 22% (and gains 0.72 e), Zn with 3 O has 18% (and gains 0.39 e)", "closest_of_those_metals": "Ga–Zn at 2.37 Å, against 3.09 in the perfect film"}, "film's_change": {"furthest_move": "O by 0.47 Å"}, "atoms_within_3.5_Å_xyz": "Ga 1.15 -1.16 -0.21; Zn 0.67 0.80 -1.44; O -0.10 -2.01 1.00; In 1.03 1.22 1.80; O 1.10 2.25 -0.04; Zn -2.42 0.05 -0.66; O -1.29 0.14 -2.20; O 2.63 -0.36 1.14; O -2.27 1.79 0.11; O 0.49 -0.40 2.99; Ga -1.06 -1.45 2.63; O -0.70 2.40 2.30; O 2.35 -2.26 -1.10", "formation_energy_eV": {"r²SCAN": 3.02, "HSE06": 2.8, "DD-PBE0": 2.84, "HISS": 3.12, "HSE06, relaxed": 2.8}}], "level_(+2/0)_from_the_conduction_edge_eV": {"r²SCAN": 0.58, "HSE06": 0.39, "DD-PBE0": 0.02, "HISS": 0.09, "HSE06, relaxed": 0.35}, "methods_agree_on_its_sign": true, "notes": ["In the search, the defect was undone at 90 minima of charge +2, and gains of up to 0.72 eV were added back at 26 of all 572.", "Of the minima that the fit picked, 1 was converged and kept; 1 was passed over for a likely gain of the film's, which wasn't added back."], "run_times": ["rough r²SCAN relaxations of a search, in our DFT code, 126 runs (173 atoms): 60 to 2,332 s each on 4 vCPUs (AMD EPYC, Intel Xeon).", "relaxations with a learned potential, and not DFT, 2 runs (173 atoms): 87 to 93 s each on one shared H100.", "anneals by molecular dynamics, and relaxations with a learned potential, and not DFT, 2 runs (173 atoms): 315 to 346 s each on one shared H100.", "r²SCAN single points at the search's sites, with the search for lower states, in our DFT code, 6 runs (173 atoms): 94 to 128 s each on one H100.", "r²SCAN relaxation and single point, in our DFT code, 12 runs (173 to 174 atoms): 168 to 814 s each on 8 vCPUs (AMD EPYC, Intel Xeon).", "single points in HSE06, DD-PBE0, HISS, with the search for lower states, in our DFT code, 17 runs (173 atoms): 42 to 58 s each on one H100.", "HSE06 relaxation and single point, in our DFT code, 11 runs (173 atoms): 23 to 30 s each on one H100.", "single points in HSE06, DD-PBE0, HISS, with the search for lower states, in our DFT code (174 atoms): 47 s on one H200.", "HSE06 relaxation and single point, in our DFT code (174 atoms): 20 s on one H200.", "rough r²SCAN relaxations of a search, in our DFT code (174 atoms): 66 s on 8 vCPUs (AMD EPYC).", "single points in r²SCAN, HSE06, DD-PBE0, HISS, with the search for lower states, in our DFT code (174 atoms): 126 s on one H200.", "single points in HSE06, with the search for lower states, in our DFT code (174 atoms): 36 s on one H200.", "the whole cell's rough r²SCAN force constants, by finite differences, in our DFT code, 14 runs (173 atoms): 143 to 229 s each on one H100.", "r²SCAN saddle search and single point, in our DFT code, 6 runs (173 atoms): 228 to 856 s each on 8 vCPUs (AMD EPYC, Intel Xeon).", "HSE06 saddle search and single point, in our DFT code, 6 runs (173 atoms): 32 to 42 s each on one H100.", "the molecule O₂ in each method, in our DFT code (2 atoms): 291 s on 8 vCPUs (AMD EPYC)."]}